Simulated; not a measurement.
{"material": "amorphous Al₅₀Si₅₀ oxide", "family": "silicate glasses and oxynitrides", "design": {"base": "Si", "second": "Al", "second_percent": 50, "third": null, "third_percent": 0, "fourth": null, "fourth_percent": 0, "nitrogen": 0}, "nominal_atomic_percent": {"Al": 18.18, "O": 63.64, "Si": 18.18}, "method": "One cell of this glass, which learned potentials quenched from the melt and DFT then relaxed. One cell's values scatter about the glass's. Springs kept the hot anions from pairing. So fast a quench leaves more disorder than a real glass has, and the composition may really crystallise or unmix. VASP then calculated the cells in r²SCAN+rVV10 at one k-point, without spin. A cell counts as relaxed if no force is over 0.15 eV/Å. A learned potential proposes how the ions follow a strain or a field, and directions in which it slides are pinned. That can leave one cell's modulus a fifth too high. The moduli are Voigt's averages, an upper bound. Neighbours are counted within 1.32 times the cation's usual distance to its three nearest anions, and their means are over the cations. The mean bond length averages each kind of bond's median. The formation energy is from the elements' crystals and molecules, whose runs had their own cutoff and k-meshes, with no correction. The electrons' responses are plain r²SCAN's. The spectrum is of independent electrons on a finer mesh, with the empty bands raised by HSE06's shift. Tauc's line is fitted where α is 30,000 to 200,000 per cm, and no gap is given where it ends well below the cells' lowest transitions. The index is at 633 nm, from ε∞ in a finite field, with that spectrum's dispersion.", "check_against_measurements": {"summary": "Against measurements on dense films and bulk glasses of oxides and oxynitrides, this method's mean error, and its root-mean-square error in a change, were: density 1% low and 5% (45 cases); Young's modulus 18% low and 21% (29 cases); index 1% high and 3% (34 cases); dielectric constant κ 3% low and 37% (76 cases); Tauc gap 13% low and 23% (31 cases, and 1 with no value). Over amorphous materials of all sorts, they were 1% high and 2% for 50 bond lengths, and 1% high and 13% for 53 coordination numbers. No formation energy or thermal conductivity was compared.", "properties": {"density": {"bar": "met", "least_change_taken_as_resolved": "12%"}, "Young's modulus": {"bar": "missed, with an error in a change of 21% (23% among films), against a bar of 11% and 64% for predicting no change", "least_change_taken_as_resolved": "26%"}, "refractive index": {"bar": "missed, with an error in a change of 4.1% among films, against a bar of 3.5% and 19% for predicting no change", "least_change_taken_as_resolved": "7%"}, "dielectric constant κ": {"bar": "missed, with an error in a change of 37% (45% among films), against a bar of 15% and 90% for predicting no change", "least_change_taken_as_resolved": "45%"}, "Tauc gap": {"bar": "missed, with an error in a change of 23%, against a bar of 9% and 39% for predicting no change", "least_change_taken_as_resolved": "26%"}, "mean bond length": {"bar": "missed, with an error in a change of 2.7% among films, against a bar of 2% and 22% for predicting no change", "least_change_taken_as_resolved": "4%"}, "mean coordination number": {"bar": "missed, with an error in a change of 13% (15% among films), against a bar of 10% and 69% for predicting no change", "least_change_taken_as_resolved": "17%"}}}, "atoms_in_the_cell": {"Al": 18, "O": 63, "Si": 18}, "density_g_per_cm3": 2.44, "youngs_modulus_gpa": 82.337, "mean_coordination": 4.167, "mean_bond_length_angstrom": 1.714, "formation_energy_ev_per_atom": -3.035, "bulk_modulus_gpa": 53.456, "shear_modulus_gpa": 33.113, "failures": [], "structure_from_the_learned_potential": {"cubic_cell_side_angstrom": 11.095, "positions_angstrom": {"Al": [[9.002, 9.537, 6.631], [4.79, 3.702, 10.746], [10.493, 8.36, 3.959], [9.651, 5.605, 4.586], [0.638, 0.157, 6.982], [7.434, 7.64, 5.253], [5.587, 9.699, 5.742], [4.151, 7.914, 4.193], [0.142, 6.466, 1.828], [10.466, 2.386, 1.207], [9.505, 6.625, 7.522], [7.452, 8.086, 8.715], [1.904, 2.227, 11.059], [7.549, 4.13, 0.972], [0.941, 8.348, 6.86], [7.794, 1.981, 10.594], [9.992, 9.068, 9.323], [7.898, 10.154, 3.843]], "O": [[3.252, 6.464, 4.232], [2.692, 2.916, 7.289], [3.436, 0.71, 8.157], [9.685, 9.957, 3.418], [0.577, 4.317, 7.626], [4.2, 4.302, 5.398], [10.479, 8.163, 7.749], [5.099, 5.405, 11.008], [9.195, 4.031, 4.024], [1.788, 9.786, 7.506], [8.369, 9.532, 8.323], [7.87, 5.976, 4.656], [10.074, 5.994, 0.618], [5.187, 2.278, 6.794], [8.873, 2.976, 0.7], [10.652, 10.702, 9.152], [0.027, 1.682, 10.771], [7.068, 0.466, 10.912], [4.867, 8.19, 2.654], [6.766, 3.711, 5.213], [5.078, 2.125, 4.163], [4.613, 9.747, 7.159], [1.602, 6.761, 6.961], [6.672, 7.323, 1.072], [10.218, 10.71, 6.439], [2.709, 0.721, 10.988], [9.282, 8.156, 5.321], [8.958, 1.761, 9.311], [9.614, 5.665, 8.976], [7.45, 9.764, 5.685], [2.252, 9.389, 0.751], [1.701, 0.311, 5.602], [6.889, 9.862, 1.761], [5.509, 0.972, 1.967], [0.734, 8.848, 5.106], [1.595, 5.583, 1.57], [1.121, 10.62, 3.238], [7.499, 0.754, 3.673], [0.407, 1.672, 8.084], [7.71, 5.529, 10.857], [0.112, 8.484, 10.487], [0.333, 8.204, 2.055], [10.869, 10.469, 1.069], [2.926, 4.001, 3.176], [6.481, 3.132, 11.064], [4.526, 2.883, 9.258], [8.76, 7.791, 10.0], [3.31, 9.593, 9.502], [1.044, 3.034, 1.426], [7.448, 8.373, 3.498], [10.534, 6.58, 3.493], [10.366, 5.792, 6.186], [3.163, 9.306, 4.62], [7.837, 7.189, 7.192], [5.599, 7.952, 5.325], [1.725, 3.285, 9.71], [6.127, 7.4, 9.555], [1.534, 4.761, 5.202], [5.391, 10.627, 4.3], [7.008, 4.436, 2.568], [4.787, 10.197, 0.323], [10.266, 1.368, 2.574], [3.303, 3.444, 0.655]], "Si": [[10.757, 10.967, 2.611], [5.881, 0.873, 3.553], [7.616, 4.414, 4.05], [5.279, 3.108, 5.407], [9.198, 6.245, 10.411], [4.022, 2.202, 7.919], [3.244, 10.306, 10.96], [6.241, 6.489, 10.859], [6.056, 10.984, 0.896], [10.431, 1.16, 9.387], [0.658, 9.14, 0.736], [0.887, 5.413, 6.508], [3.012, 4.93, 4.496], [2.252, 4.144, 1.734], [6.37, 8.374, 2.241], [1.384, 3.079, 8.201], [1.801, 10.127, 4.63], [3.362, 10.2, 8.028]]}}, "structure_relaxed_by_dft": {"cubic_cell_side_angstrom": 11.08, "positions_angstrom": {"Al": [[8.981, 9.549, 6.591], [4.789, 3.688, 10.74], [10.473, 8.349, 3.95], [9.647, 5.586, 4.578], [0.644, 0.169, 6.963], [7.428, 7.626, 5.248], [5.58, 9.692, 5.728], [4.143, 7.896, 4.193], [0.141, 6.458, 1.828], [10.456, 2.397, 1.215], [9.489, 6.616, 7.507], [7.43, 8.088, 8.687], [1.901, 2.22, 11.056], [7.534, 4.129, 0.968], [0.936, 8.333, 6.848], [7.794, 1.976, 10.587], [9.985, 9.053, 9.295], [7.867, 10.142, 3.79]], "O": [[3.24, 6.453, 4.238], [2.688, 2.914, 7.278], [3.422, 0.707, 8.144], [9.66, 9.939, 3.401], [0.565, 4.308, 7.627], [4.201, 4.31, 5.413], [10.472, 8.14, 7.742], [5.096, 5.391, 11.003], [9.189, 4.021, 3.995], [1.789, 9.769, 7.49], [8.361, 9.523, 8.288], [7.869, 5.961, 4.657], [10.041, 5.987, 0.632], [5.181, 2.261, 6.781], [8.863, 2.979, 0.702], [10.642, 10.684, 9.144], [0.033, 1.68, 10.77], [7.089, 0.452, 10.924], [4.865, 8.15, 2.65], [6.771, 3.703, 5.218], [5.064, 2.155, 4.145], [4.62, 9.731, 7.158], [1.6, 6.748, 6.953], [6.681, 7.338, 1.042], [10.213, 10.705, 6.421], [2.724, 0.721, 10.99], [9.272, 8.152, 5.319], [8.952, 1.769, 9.3], [9.604, 5.652, 8.961], [7.431, 9.756, 5.649], [2.247, 9.374, 0.761], [1.715, 0.318, 5.592], [6.881, 9.864, 1.819], [5.483, 0.981, 1.961], [0.732, 8.836, 5.099], [1.599, 5.584, 1.564], [1.113, 10.604, 3.232], [7.477, 0.767, 3.663], [0.416, 1.665, 8.081], [7.691, 5.521, 10.833], [0.109, 8.463, 10.469], [0.319, 8.197, 2.055], [10.84, 10.456, 1.06], [2.932, 3.995, 3.176], [6.475, 3.116, 11.051], [4.52, 2.875, 9.249], [8.742, 7.782, 9.971], [3.303, 9.582, 9.496], [1.044, 3.039, 1.433], [7.453, 8.332, 3.492], [10.525, 6.568, 3.491], [10.35, 5.779, 6.177], [3.162, 9.29, 4.605], [7.821, 7.181, 7.175], [5.593, 7.946, 5.311], [1.726, 3.28, 9.708], [6.108, 7.4, 9.528], [1.527, 4.734, 5.202], [5.365, 10.637, 4.301], [6.985, 4.444, 2.562], [4.797, 10.164, 0.331], [10.258, 1.375, 2.579], [3.302, 3.441, 0.655]], "Si": [[10.734, 10.954, 2.606], [5.86, 0.892, 3.548], [7.607, 4.406, 4.042], [5.277, 3.113, 5.406], [9.182, 6.236, 10.395], [4.018, 2.195, 7.908], [3.247, 10.287, 10.958], [6.227, 6.486, 10.831], [6.052, 10.971, 0.912], [10.424, 1.158, 9.38], [0.651, 9.127, 0.731], [0.881, 5.399, 6.506], [3.006, 4.917, 4.503], [2.258, 4.145, 1.735], [6.369, 8.344, 2.245], [1.384, 3.076, 8.199], [1.8, 10.114, 4.622], [3.357, 10.182, 8.018]]}}, "run_times": ["melt and quench on the learned potential PET-MAD-S 1.6, 6 runs (99 atoms): 3,460 to 7,322 s each on 4 vCPUs (AMD EPYC, Intel Xeon).", "r²SCAN+rVV10 relaxation in VASP, 6 runs (99 atoms): 212 to 810 s each on 16 vCPUs (AMD EPYC, Intel Xeon).", "r²SCAN response to a field in VASP, 4 runs (99 atoms): 563 to 975 s each on 16 vCPUs (AMD EPYC, Intel Xeon).", "r²SCAN+rVV10 force constants in VASP, 4 runs (99 atoms): 363 to 552 s each on 16 vCPUs (AMD EPYC, Intel Xeon).", "r²SCAN+rVV10 elastic constants in VASP, 6 runs (99 atoms): 612 to 950 s each on 16 vCPUs (AMD EPYC, Intel Xeon).", "HSE06 levels in VASP, 4 runs (99 atoms): 80 to 132 s each on 16 vCPUs (AMD EPYC, Intel Xeon).", "r²SCAN optical spectrum in VASP, 4 runs (99 atoms): 340 to 632 s each on 16 vCPUs (AMD EPYC, Intel Xeon)."]}